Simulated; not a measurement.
{"formula": "ZrMoCr", "space_group": "Imma", "property": "magnetocrystalline anisotropy and orbital moments", "method": {"name": "r²SCAN with spin–orbit coupling, in the projected form, by second variation, summed by tetrahedra, without the spins' canting", "program": "dft", "known_error": "On 20 ferromagnetic metals in our tests, given their measured structures and orders, it had the measured easy direction for 16 and the anisotropy constant within a factor of two for 10, but another order can reverse its sign. r²SCAN has no unique form for spins that can tilt. On 60 random magnets with small cells, in the DFT code but with smearing, older PAW data and coarser k-meshes, the spin–orbit part in its multicollinear form, which we trust less, differed from the projected form's by a median of 21%, and had the other sign for 6."}, "notes": ["The anisotropy is for 0 K, and includes the dipolar energy. We haven't tested the orbital moments against measurements.", "The remaining notes are on the crystal's structure and ground state.", "r²SCAN puts the magnetic metals Cr, Fe and Co too low in energy beside many of their compounds, so one that has been made can seem unstable, most of all where that element is among its competing phases.", "r²SCAN can give a metal moments that are too large, or that the real one lacks, and can choose the wrong order."], "structure": {"cell": {"a": 5.221, "b": 5.179, "c": 7.623}, "sites": [["Zr", "4e", 0, 0.25, 0.6249], ["Mo", "4a", 0, 0, 0], ["Cr", "4c", 0.25, 0.25, 0.25]], "relaxed_in": "r²SCAN", "starting_structure": "a calculated one from the Materials Project"}, "values": {"anisotropy_constant_MJ_per_m3": 0.41, "anisotropy_energy_meV_per_magnetic_atom": 0.13, "easy_axis": "b", "hard_axis": "a", "direction_is_clear_of_the_k_point_error": true, "orbital_moments_μB": {"spins along b": {"Cr": -0.032}, "spins along c": {"Cr": -0.029}}}, "ground_state": {"method": "r²SCAN", "program": "dft", "energy_above_hull_meV_per_atom": 71, "magnetic_order": "antiferromagnetic"}, "notes_on_the_results": {"notes": ["In the calculated order, spins are opposed in all of the Cr–Cr pairs at 2.61 Å. The real crystal's pattern can be another.", "Spin–orbit coupling is added to the collinear state by second variation. In r²SCAN the spin moments within atomic spheres are Cr ±2.25 μB.", "The easiest direction is b. Spins along c cost 0.131 meV per magnetic atom more, and along a, the hardest, 0.219. The barrier between the first two is K = 0.41 MJ/m³, to within about 0.04 from the k-points and how they are summed.", "In meV per magnetic atom, the energy along c less that along b is made of +0.103 from spin–orbit coupling in second variation with smearing, +0.028 from removing the smearing and +0.000 from the dipolar fields between the atoms (without a sample's shape). Half the change in each element's spin–orbit energy is Zr −0.025, Mo +0.105, Cr +0.018. That splits what two elements cause together equally between them, and would add up to the first part if second order were exact.", "Orbital moments are means over a site's atoms, projected on orthogonalised (Löwdin) atomic orbitals, in second variation, and positive where parallel to the atom's spin.", "The dipolar part is summed over the spin density of the run without spin–orbit coupling. It leaves out each atom's field on itself, taking an atom to be all the points that lie nearest to it. With touching spheres as the atoms, it would be +0.001 meV per magnetic atom, in place of +0.000.", "In its projected form, r²SCAN sees the spin density only along the direction that is being tested, so a tilt of the spins away from that direction has no exchange field. Symmetry lets the spins cant when they lie along some of these directions. The projected form leaves out the energy of that canting, which can exceed the whole anisotropy, and reverse its sign.", "The finest k-mesh has 1,960 points. The directions' energies are summed on it by tetrahedra, which have no smearing but converge more slowly with the k-mesh. The density, the spin and orbital moments and the elements' shares have a Gaussian smearing of 0.1 eV. The PAW data and the cutoff, of 528 eV, are the defaults of the DFT code."]}, "run_times": {"this_property": ["r²SCAN single point (12 atoms, 245 k-points, spin-polarised): 33 s on 4 vCPUs (Intel Xeon).", "NumPy and SciPy, dipolar sum over the spin density: 5 s on 4 vCPUs (Intel Xeon).", "r²SCAN single point with force-theorem magnetic anisotropy, continued from the converged state (12 atoms, 245 k-points, 1,960-point k-mesh for the non-self-consistent bands, spin-polarised): 6.1 min on 4 vCPUs (Intel Xeon).", "Together these used 27 vCPU-minutes."]}}